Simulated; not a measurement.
{"formula": "C10H12Br2O2", "space_group": "P-1", "property": "effective masses", "method": {"name": "r²SCAN+rVV10 without spin–orbit coupling or phonons, as the bare bands' conductivity masses, averaged over each edge's carriers at 300 K", "program": "The DFT code and BoltzTraP2 26.3.1"}, "notes": ["A carrier's mass is the harmonic mean over directions.", "The distance to the next band is the least at one k-point, among the states within 0.1 eV of the edge.", "A density-of-states mass gives the effective density of states at 300 K, and can lie under the conductivity mass where a band isn't parabolic.", "Values are capped at 50 mₑ. A heavier mass is only rough, and the interpolation's noise can make it far too light.", "Coordinates of k are in the reciprocal axes of the conventional cell.", "The remaining notes are on the crystal's structure and ground state.", "In a crystal of molecules, the gap in r²SCAN+rVV10 was typically 35 to 45% narrower than by G₀W₀ in our tests."], "caution": "Some of these results are doubtful; see the notes after them.", "values": {"electron_mass_mₑ": 2.1, "electron_masses_by_direction_mₑ": {"at 4° from the normal to the ac plane": 0.72, "at 2° from a": 16, "at 2° from the normal to the ab plane": "over 50"}, "electron_density_of_states_mass_mₑ": 5.3, "effective_density_of_conduction_states_at_300_K_per_cm3": 3e+20, "conduction_bottom_at": "zone-boundary point k = (0.5, 0, 0)", "distance_to_the_next_conduction_band_eV": 0.02, "hole_mass_mₑ": 3.6, "hole_masses_by_direction_mₑ": {"at 5° from the normal to the ac plane": 1.8, "at 4° from a": 4.0, "at 2° from the normal to the ab plane": 36}, "hole_density_of_states_mass_mₑ": 3.2, "effective_density_of_valence_states_at_300_K_per_cm3": 1.4e+20, "valence_top_at": "zone-boundary point k = (0.5, 0, −0.5)", "distance_to_the_next_valence_band_eV": 0.04}, "structure": {"cell": {"a": 4.324, "b": 7.615, "c": 16.263, "alpha": 93.35, "beta": 94.62, "gamma": 97.03}, "sites": [["C", "2i", 0.0236, 0.3126, 0.1955], ["C", "2i", 0.0364, 0.7263, 0.4445], ["C", "2i", 0.228, 0.2819, 0.7184], ["C", "2i", 0.2836, 0.45, 0.227], ["C", "2i", 0.3101, 0.332, 0.3685], ["C", "2i", 0.3265, 0.4101, 0.6655], ["C", "2i", 0.3697, 0.2872, 0.7985], ["C", "2i", 0.3657, 0.6804, 0.0382], ["C", "2i", 0.3899, 0.5792, 0.1738], ["C", "2i", 0.4245, 0.4563, 0.3082], ["H", "2i", 0.0626, 0.1481, 0.5533], ["H", "2i", 0.0374, 0.1781, 0.699], ["H", "2i", 0.0899, 0.7601, 0.7576], ["H", "2i", 0.0601, 0.2905, 0.3608], ["H", "2i", 0.1139, 0.6948, 0.5064], ["H", "2i", 0.149, 0.637, 0.8459], ["H", "2i", 0.2344, 0.7374, 0.4066], ["H", "2i", 0.2273, 0.64, 0.98], ["H", "2i", 0.2875, 0.1859, 0.8384], ["H", "2i", 0.3386, 0.8178, 0.0565], ["H", "2i", 0.3841, 0.3807, 0.4319], ["H", "2i", 0.3876, 0.3305, 0.9682], ["O", "2i", 0.1951, 0.4167, 0.5868], ["O", "2i", 0.2439, 0.5626, 0.0962], ["Br", "2i", 0.1732, 0.1213, 0.1244], ["Br", "2i", 0.4842, 0.0988, 0.3575]], "relaxed_in": "r²SCAN+rVV10", "starting_structure": "a measured one from the Crystallography Open Database"}, "ground_state": {"method": "r²SCAN+rVV10", "program": "dft", "energy_above_hull_meV_per_atom": 207, "magnetic_order": "none"}, "notes_on_the_results": {"notes": ["The conduction band comes within 0.02 eV of its bottom at the zone-boundary point k = (0.5, 0, −0.5) too.", "Electrons, whose edge lies at the zone-boundary point k = (0.5, 0, 0): 0.72 mₑ at 4° from the normal to the ac plane, 16.1 at 2° from a and 74 at 2° from the normal to the ab plane, with a harmonic mean of 2.06. Their band comes within 0.02 eV of that edge at the zone-boundary point k = (0.5, 0, −0.5), where the gap counts as direct. Their density-of-states mass, with all bands and valleys, is 5.26 mₑ. At the edge's own wavevector, the next band lies 0.04 eV higher. Among the states within 0.1 eV of the edge, that vertical distance falls to about 0.02 eV."], "on_the_method": {"known_error": "We have no test on crystals of molecules or on bands as narrow as its holes', whose masses depend strongly on the functional, and whose real carriers often hop as small polarons."}}, "run_times": {"this_property": ["r²SCAN+rVV10 single point with band energies, 6 runs (52 atoms, 18 k-points): from 6 s (bands at 1 k-point) to 51 s (bands at 320 k-points) on 16 vCPUs (AMD EPYC), summing to 3.3 min.", "BoltzTraP2, band interpolation and Boltzmann transport (52 atoms, 4 bands, 581 irreducible k-points): 6 s on 4 vCPUs (AMD EPYC).", "Together these used 54 vCPU-minutes."]}}